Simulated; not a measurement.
{"formula": "CuMoTeO6", "space_group": "P2_12_12", "property": "band gap", "method": {"name": "HSE06, without phonons or spin–orbit coupling, but for the values that name the coupling", "program": "dft", "known_error": "In our tests on nine magnetic oxides of copper, HSE06's gap was always wider than the measured one, by 1.4 eV on average."}, "notes": ["The least direct gap is taken within one spin.", "HSE06's band edges were sought on its k-mesh, at points where the ground state's bands lie at or near their edges, and where its own levels pointed to a narrower gap. So a place that symmetry doesn't fix is usually taken from those bands, and is only rough.", "Excitations within a partly filled d shell can absorb light far below this gap.", "That is with the moments along c, and is only an estimate, since a magnet's band edges may be other states in the two methods.", "Coordinates of k are in the reciprocal axes of the conventional cell.", "The remaining notes are on the crystal's structure and ground state.", "r²SCAN binds monovalent Cu in oxides too weakly against divalent Cu and the metal, by about 0.1 eV for each Cu atom in our test against measurement. So it makes Cu₂O unstable against CuO and Cu, though the real one is stable.", "r²SCAN+rVV10 can choose the wrong magnetic order, or give one to a crystal that really has none."], "caution": "The crystal's structure or ground state is in some doubt; see the notes after the results.", "structure": {"cell": {"a": 4.898, "b": 5.393, "c": 8.705}, "sites": [["Cu", "2a", 0, 0, 0.0295], ["Mo", "2b", 0, 0.5, 0.6969], ["Te", "2b", 0, 0.5, 0.2479], ["O", "4c", 0.1412, 0.2858, 0.5762], ["O", "4c", 0.2147, 0.1632, 0.2017], ["O", "4c", 0.2502, 0.1563, 0.8874]], "relaxed_in": "r²SCAN+rVV10", "starting_structure": "a calculated one from the Open Quantum Materials Database"}, "values": {"band_gap_eV": 3.51, "gap_type": "indirect", "valence_top_at": "Γ", "conduction_bottom_at": "zone-boundary point k = (0.5, 0, 0)", "least_direct_gap_eV": 3.62, "least_direct_gap_at": "near k = (0.3, 0, 0)", "band_gap_with_spin_orbit_eV": 3.51, "sizes_of_the_largest_moments_within_atomic_spheres_μB": {"Cu": 0.78}}, "ground_state": {"method": "r²SCAN+rVV10", "program": "dft", "energy_above_hull_meV_per_atom": 25, "band_gap_eV": 0.97, "band_gap_with_spin_orbit_eV": 0.97, "magnetic_order": "ferromagnetic", "kind_of_order_is_decided_in_this_method": false}, "notes_on_the_results": {"notes": ["Both edges belong to the minority spin.", "Spin–orbit coupling doesn't change the gap in r²SCAN+rVV10 on this structure, and so is taken not to change HSE06's.", "The remaining notes are on the crystal's structure and ground state.", "The magnetic order is undecided, since the lowest states are too close to rank with confidence."]}, "run_times": {"this_property": ["HSE06 single point with band energies (18 atoms, 32 k-points, bands at 2 k-points, spin-polarised): 87 s on 16 vCPUs (AMD EPYC)."]}}